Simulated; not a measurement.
{"property": "how strain changes a hop's barrier", "host": "fluorite-type CaF2", "formula": "CaF2", "defect": "Zn on a site of Ca paired with a vacancy of Ca", "symbol": "Zn_Ca–v_Ca", "method": "Plane-wave PAW DFT in our DFT code, in a supercell of 120 sites with one k-point away from Γ, Gaussian smearing of 0.01 eV and no symmetry, at 0 K and without vibrations, dispersion or spin–orbit coupling. The starts are the lowest form and the highest saddle of the lowest path for long-range travel that a search with elastic bands had found in r²SCAN, without strain and with an older build. That path keeps the vacancy within 5.5 Å of the guest. r²SCAN relaxed the atoms to 0.005 eV/Å without strain, and to 0.01 at each strain of the series. The saddle, to twice those forces, came from a minimum-mode search that tested its curvature and order once but not its ends, and was mostly followed by relaxations across that mode and our own Newton steps along it. HSE06 and PBEsol each moved the atoms again, without strain. Each method has its own lattice and elastic constants, and its cutoff's middle is 570 eV in r²SCAN, 510 eV in HSE06 and 510 eV in PBEsol. Each relaxed cell was searched for lower electronic states. A strained one starts from the unstrained structure and magnetic order, so another form may come lower under strain. Dipoles come from the stress less the perfect supercell's, averaged over the defect's own symmetry. Charged formation energies have Kumagai and Oba's correction, with r²SCAN's static permittivity and its slope in the strain. Their dipoles take the band edge's own slope, in place of the program's estimated offset. A barrier is a plain difference of energies.", "known_error": "This kind missed its check against measurements. The main methods missed five measured migration volumes, all small, by 93% of their mean size on average. Only one was in a host with a gap, germanium, where r²SCAN has the right sign but over twice the size. No saddle's anisotropy was checked. A migration volume can depend on the supercell's size, mostly in oxides and Ge. In r²SCAN a larger supercell changed 13 of 77 migration volumes by over 10% and 0.5 Å³, with a median of 19% among those. Ten of them were among the 32 in oxides, and two among the five in Ge.", "definitions": "Strain and stress are positive in tension. The conventional cell's a lies along x and its b in the plane of x and y, and tensors are listed as xx, yy, zz, yz, xz and xy. The elastic dipole is minus the formation energy's slope in the strain, with the atoms' chemical potentials fixed. The relaxation volume is that energy's slope in the pressure, where 1 Å³ is 6.24 meV/GPa. It's the crystal's change of volume at a fixed number of sites. An atom's listed neighbours are only its nearest, and may leave out bonds that are over about a tenth longer. So these volumes and the series leave out the new site that a vacancy's atom may take elsewhere, which its formation volume and enthalpy would include. A charged defect's values depend on where its electrons go, and have the Fermi level tied to the valence band's top unless they name the conduction band. Where a strain splits either edge, dipoles and slopes take its mean. The barrier is the saddle's energy over the lowest form's, which needn't lie beside it, and leaves out the defect's formation. The migration dipole is the saddle's less the mean over the lowest form's orientations, and a positive migration volume means that pressure raises the barrier. Under biaxial strain the crystal is a film on the named plane with a free face, and under uniaxial stress a bar along the named direction with free sides, both by linear elasticity. Slopes are for the printed orientation under each equivalent plane or direction. The series takes at each sign the one that lowers the energy most, as if the defect could turn, and does so for the form and the saddle separately, so it gives the easiest copy of this hop, which needn't be enough for long-range travel. The barrier's slopes hold only while a strain splits the lowest form's orientations by less than kT.", "notes": ["Another form lay within 0.15 eV of the lowest, and could fall below it under strain.", "This charge needn't be the stable one at a given Fermi level.", "In r²SCAN the correction for the charge's images gives +5 Å³ of the relaxation volume of the lowest form, which is less sure for that.", "At a biaxial strain of -2% in r²SCAN, the saddle may have changed its form, as an atom moved 0.41 Å."], "host_crystal": {"space_group": "Fm-3m", "a_b_c_Å": {"r²SCAN": [5.438, 5.438, 5.438], "HSE06": [5.468, 5.468, 5.468], "PBEsol": [5.42, 5.42, 5.42]}, "volume_per_atom_Å3": {"r²SCAN": 13.4, "HSE06": 13.62, "PBEsol": 13.27}, "bulk_modulus_GPa": {"r²SCAN": 89, "HSE06": 83, "PBEsol": 86}, "elastic_constants_in_r²SCAN_GPa": {"C11": 172, "C12": 48, "C44": 35}, "band_gap_eV": {"r²SCAN": 8.03, "HSE06": 9.34, "PBEsol": 7.24}, "gap_under_pressure_meV_per_GPa": {"r²SCAN": 67.1, "HSE06": 76.0, "PBEsol": 67.5}}, "lowest_form": {"charge": -2, "net_spin_μB": 0, "structure_in_r²SCAN": {"point_group_within_0.1_Å": "m", "in_words": "One Zn has 6 F at 2.00 to 2.31 Å, and lies on a site of Ca, which in the perfect crystal has 8 neighbours at a mean 2.35 Å. A site of Ca, which in the perfect crystal has 8 neighbours at a mean 2.35 Å, is empty, with 7 F at 2.55 to 2.65 Å and 1 F at 2.81 Å from its middle. The host's other largest moves are F by 0.54 Å, F by 0.32 Å, F by 0.32 Å and F by 0.30 Å.", "nearest_atoms_Å": ["Zn -1.35 -1.35 -0.06", "F -0.40 -0.39 1.42", "F -0.24 -0.23 -1.36", "F -2.55 -2.53 1.25", "F -2.76 -0.10 -1.14", "F -0.10 -2.75 -1.14", "F -2.71 -2.71 -1.34", "F 2.80 -0.14 1.53", "F -0.14 2.81 1.54", "F -0.14 2.84 -1.43", "F 2.85 2.83 1.55", "F 2.85 -0.14 -1.44", "F 2.86 2.84 -1.45", "F -2.94 0.16 1.54"]}, "Bader_charges_and_volumes_in_r²SCAN": "Zn +1.53 e and 9.5 Å³; the perfect host's Ca +1.69 e and 11.3 Å³; the perfect host's F -0.85 e and 14.4 Å³", "elastic_dipole_eV": {"r²SCAN": [6.4, 6.4, 3.6, 0.1, 0.1, -1.1], "HSE06": [7.6, 7.6, 5.4, 0.3, 0.3, -0.6], "PBEsol": [6.7, 6.7, 4.2, 0.1, 0.1, -1.0]}, "relaxation_volume_Å3": {"r²SCAN": 9.8, "HSE06": 13.3, "PBEsol": 10.9}, "relaxation_volume_with_the_Fermi_level_at_the_conduction_band_Å3": {"r²SCAN": -11.7, "HSE06": -11.1, "PBEsol": -10.7}}, "saddle": {"charge": -2, "net_spin_μB": 0, "structure_in_r²SCAN": {"point_group_within_0.1_Å": "1", "in_words": "One Zn has 6 F at 2.04 to 2.17 Å and 1 F at 2.42 Å, and lies 0.42 Å from a site of Ca, which in the perfect crystal has 8 neighbours at a mean 2.35 Å. One F has 1 Zn at 2.09 Å, 2 Ca at 2.10 to 2.20 Å and 1 F at 2.38 Å, and lies 0.89 Å from a site of F, which in the perfect crystal has 4 neighbours at a mean 2.35 Å. One Ca lies between the sites, with 5 F at 2.10 to 2.37 Å. A site of Ca, which in the perfect crystal has 8 neighbours at a mean 2.35 Å, is empty, with 7 F at 2.46 to 2.61 Å and 1 F at 3.19 Å from its middle. A site of Ca, which in the perfect crystal has 8 neighbours at a mean 2.35 Å, is empty, with 8 F at 2.35 to 2.69 Å from its middle. The host's other largest moves are F by 0.79 Å, F by 0.51 Å, F by 0.44 Å and F by 0.37 Å.", "nearest_atoms_Å": ["Zn -1.03 2.03 -0.76", "F 0.54 1.04 0.19", "Ca 0.02 -0.88 -0.46", "F -1.97 0.35 -0.08", "F 0.04 3.36 0.41", "F -2.38 2.84 -2.10", "F 0.23 3.00 -2.16", "F 0.22 -2.74 0.55", "F -2.49 2.96 0.54", "Ca 1.70 1.65 1.96", "F -0.10 0.40 -2.30", "F 0.13 -2.37 -2.18", "F 2.95 0.35 -2.26", "F -2.50 -2.46 0.36", "F 0.36 0.37 3.24", "F 3.07 -2.55 -2.30", "F -2.59 0.40 3.29", "F -2.59 -2.54 3.35", "F 3.05 -2.56 0.64", "F 3.08 0.34 0.68"]}, "Bader_charges_and_volumes_in_r²SCAN": "Zn +1.52 e and 9.0 Å³; F -0.80 e and 14.2 Å³; Ca +1.68 e and 13.3 Å³", "elastic_dipole_eV": {"r²SCAN": [7.8, 17.7, 12.0, 1.9, 3.7, 0.4], "HSE06": [9.7, 18.3, 13.4, 1.9, 3.5, 0.2], "PBEsol": [8.9, 17.5, 12.6, 1.8, 3.4, 0.3]}, "relaxation_volume_Å3": {"r²SCAN": 22.3, "HSE06": 26.5, "PBEsol": 24.1}, "relaxation_volume_with_the_Fermi_level_at_the_conduction_band_Å3": {"r²SCAN": 0.8, "HSE06": 2.1, "PBEsol": 2.5}}, "hop": {"largest_moves_between_its_ends": "Ca by (-2.1, 0.1, 0.5) Å", "barrier_eV": {"r²SCAN": 1.77, "HSE06": 1.63, "PBEsol": 1.62}, "migration_dipole_eV": {"r²SCAN": [2.4, 12.2, 6.5, 1.9, 3.7, 0.4], "HSE06": [2.9, 11.4, 6.5, 1.9, 3.5, 0.2], "PBEsol": [3.1, 11.7, 6.8, 1.8, 3.4, 0.3]}, "migration_volume_Å3": {"r²SCAN": 12.6, "HSE06": 13.3, "PBEsol": 13.3}, "slopes_of_the_barrier": {"meV_per_%_of_biaxial_strain": {"(0 0 1)": {"r²SCAN": -109, "HSE06": -109, "PBEsol": -109}, "(0 1 0)": {"r²SCAN": -20, "HSE06": -34, "PBEsol": -33}, "(1 0 0)": {"r²SCAN": -174, "HSE06": -164, "PBEsol": -167}}, "meV_per_%_of_strain_under_uniaxial_stress": {"[1 1 0]": {"r²SCAN": -35, "HSE06": -31, "PBEsol": -33}, "[1 -1 0]": {"r²SCAN": -23, "HSE06": -25, "PBEsol": -23}, "[1 0 -1]": {"r²SCAN": 49, "HSE06": 43, "PBEsol": 42}, "[0 1 1]": {"r²SCAN": -74, "HSE06": -71, "PBEsol": -69}, "[1 0 1]": {"r²SCAN": -60, "HSE06": -60, "PBEsol": -59}, "[0 1 -1]": {"r²SCAN": -18, "HSE06": -15, "PBEsol": -17}}}, "classical_rates_with_an_assumed_prefactor_of_1e13_per_s": {"at_400_°C": {"log10_of_hops_per_s": {"r²SCAN": -0.2, "HSE06": 0.8, "PBEsol": 0.9}, "factor_at_1_GPa_of_pressure": {"r²SCAN": 0.26, "HSE06": 0.24, "PBEsol": 0.24}, "range_of_the_methods_in_decades": 1.1}}}, "agreement_of_the_methods": "Each of the defect's volumes and slopes has 3 methods. Of the 14 that aren't close to zero, they agree on every sign, and their range is a median 9% of the largest size. With r²SCAN in VASP at 600 eV, on the same lattice, elastic constants and k-points, the migration volume is 12.7 Å³ against 12.6, which differs by 1% of the host's volume per atom. Its dipole's components change by up to 0.1 eV and its principal values by 0.1, of at most 13.0.", "series_in_r²SCAN": {"hydrostatic_pressure": {"volume_change_%": [-1.5, 0.0, 1.5], "pressure_GPa": [1.39, 0.0, -1.29], "lowest_form": {"mean_distance_from_Zn_to_its_5_nearest_F_Å": [2.108, 2.101, 2.094], "mean_distance_from_an_empty_site_of_Ca_to_its_neighbours_Å": [2.585, 2.616, 2.646]}, "saddle": {"mean_distance_from_Zn_to_its_6_nearest_F_Å": [2.085, 2.09, 2.096], "mean_distance_from_an_empty_site_of_Ca_to_its_neighbours_less_any_that_has_left_its_site_Å": [2.549, 2.572, 2.598]}, "barrier_eV": [1.873, 1.769, 1.662]}, "biaxial_strain_on_(0 0 1)_unless_another_is_named": {"strain_%": [-2.0, -1.0, 0.0, 1.0, 2.0], "stress_GPa": [-4.1, -1.99, 0.0, 1.87, 3.64], "volume_change_per_unit_strain": 1.44, "lowest_form": {"plane": ["(0 1 0)", "(0 1 0)", null, "(0 0 1)", "(0 0 1)"], "mean_distance_from_Zn_to_its_5_nearest_F_Å": [2.118, 2.109, 2.101, 2.101, 2.101], "mean_distance_from_an_empty_site_of_Ca_to_its_neighbours_Å": [2.563, 2.589, 2.616, 2.651, 2.686]}, "saddle": {"plane": ["(0 1 0)", "(0 1 0)", null, "(1 0 0)", "(1 0 0)"], "mean_distance_from_Zn_to_its_6_nearest_F_Å": [2.095, 2.085, 2.09, 2.088, 2.087], "mean_distance_from_an_empty_site_of_Ca_to_its_neighbours_less_any_that_has_left_its_site_Å": [2.518, 2.547, 2.572, 2.595, 2.619]}, "barrier_eV": [1.779, 1.789, 1.769, 1.623, 1.477]}, "uniaxial_stress_along_[1 1 0]_unless_another_is_named": {"strain_%": [-1.0, 0.0, 1.0], "stress_GPa": [-1.04, 0.0, 1.02], "volume_change_per_unit_strain": 0.38, "lowest_form": {"direction": ["[1 1 0]", null, "[1 -1 0]"], "mean_distance_from_Zn_to_its_5_nearest_F_Å": [2.118, 2.101, 2.12], "mean_distance_from_an_empty_site_of_Ca_to_its_neighbours_Å": [2.609, 2.616, 2.627]}, "saddle": {"direction": ["[1 0 -1]", null, "[0 1 1]"], "mean_distance_from_Zn_to_its_6_nearest_F_Å": [2.093, 2.09, 2.081], "mean_distance_from_an_empty_site_of_Ca_to_its_neighbours_less_any_that_has_left_its_site_Å": [2.565, 2.572, 2.579]}, "barrier_eV": [1.727, 1.769, 1.715]}}, "run_times": ["r²SCAN relaxation and search for lower states of the perfect supercell, in our DFT code (120 atoms): 142 s on 8 vCPUs (AMD EPYC).", "r²SCAN relaxation and search for lower states, in our DFT code (119 atoms): 146 s on 8 vCPUs (AMD EPYC 9755).", "r²SCAN relaxations and searches for lower states under strain of the perfect supercell, in our DFT code, 8 runs (120 atoms): 178 to 493 s each on 8 vCPUs (AMD EPYC, Intel Xeon).", "r²SCAN relaxations and searches for lower states under strain, in our DFT code (119 atoms): 1,453 s on 8 vCPUs (AMD EPYC 9755).", "r²SCAN saddle search and search for lower states, in our DFT code (119 atoms): 549 s on 8 vCPUs (AMD EPYC 9755).", "r²SCAN saddle searches and searches for lower states under strain, in our DFT code (119 atoms): 1,602 s on 8 vCPUs (AMD EPYC 9755).", "HSE06 relaxation and search for lower states of the perfect supercell, in our DFT code (120 atoms): 22 s on one H200.", "HSE06 relaxation and search for lower states, in our DFT code (119 atoms): 22 s on one H100.", "HSE06 saddle search and search for lower states, in our DFT code (119 atoms): 39 s on one H100.", "PBEsol relaxation and search for lower states of the perfect supercell, in our DFT code (120 atoms): 75 s on 8 vCPUs (AMD EPYC).", "PBEsol relaxation and search for lower states, in our DFT code (119 atoms): 88 s on 8 vCPUs (AMD EPYC 9755).", "PBEsol saddle search and search for lower states, in our DFT code (119 atoms): 113 s on 8 vCPUs (AMD EPYC 9755)."]}